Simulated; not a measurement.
{"formula": "Y3Fe4GaO12", "space_group": "I-42d", "property": "magnetic ground state among collinear orders", "method": {"name": "r²SCAN+U (U = 2.5 eV on Fe)", "program": "dft", "known_error": "On oxides and halides with a U in our tests, it told rightly whether a magnet has a net moment or is an antiferromagnet in 158 of 184, missed measured ordered moments by 0.3 μB on average, and gave an order to 10 of 11 that really have none. Its competing phases and elements may have used any of our builds. Put on one zero, their energies agreed within 0.13 meV per atom in nine of ten, but about one magnetic run in fifty ended in another state."}, "notes": ["The moments are spins alone, and a site's is that within a sphere whose radius is about 0.4 of its atom's shortest bond.", "A label such as Fe1 counts that element's sites, in the structure's order.", "In our tests on oxides, the gap in r²SCAN with a U missed measured ones by 0.5 eV on average, and was about as often too wide as too narrow."], "caution": "Some of these results are doubtful; see the notes after them.", "structure": {"cell": {"a": 12.371, "c": 12.388}, "sites": [["Y", "8c", 0, 0, 0.2498], ["Y", "8d", 0.1248, 0.25, 0.125], ["Y", "8d", 0.6261, 0.25, 0.125], ["Fe", "4a", 0, 0, 0], ["Fe", "4b", 0, 0, 0.5], ["Fe", "8d", 0.3753, 0.25, 0.125], ["Fe", "16e", -0.0006, 0.2492, 0.8745], ["Ga", "8d", 0.8754, 0.25, 0.125], ["O", "16e", 0.0264, 0.1931, 0.7242], ["O", "16e", 0.0277, 0.6933, 0.0268], ["O", "16e", 0.0565, 0.0998, 0.4014], ["O", "16e", 0.0569, 0.5992, 0.3483], ["O", "16e", 0.1519, 0.2215, 0.932], ["O", "16e", 0.1507, 0.723, 0.818]], "relaxed_in": "r²SCAN+U (U = 2.5 eV on Fe)", "starting_structure": "a calculated one from the Materials Project"}, "values": {"magnetic_order": "ferrimagnetic", "kind_of_order_is_decided_in_this_method": true, "net_moment_μB_per_formula_unit": 0.0, "site_moments_μB": {"Fe1": 3.71, "Fe2": 3.71, "Fe3": 3.71, "Fe4": -3.99, "O1": 0.07, "O2": -0.09, "O3": 0.06, "O4": 0.07, "O5": -0.08, "O6": 0.07}, "list_of_orders": [{"order": "the ground state's order (spins opposed in all of the Fe1–Fe4 pairs at 3.45 Å, all of the Fe3–Fe4 pairs at 3.47 Å and none of the Fe3–Fe3 pairs at 5.80 Å)", "energy_meV_per_magnetic_atom": -151}, {"order": "spins opposed in 3/4 of the Fe1–Fe4 pairs at 3.45 Å, 7/8 of the Fe3–Fe4 pairs at 3.47 Å and 1/4 of the Fe3–Fe3 pairs at 5.80 Å", "energy_meV_per_magnetic_atom": -137}, {"order": "spins opposed in half of the Fe1–Fe4 pairs at 3.45 Å, all of the Fe3–Fe4 pairs at 3.47 Å and none of the Fe3–Fe3 pairs at 5.80 Å", "energy_meV_per_magnetic_atom": -135}, {"order": "parallel spins", "energy_meV_per_magnetic_atom": 0}]}, "ground_state": {"method": "r²SCAN+U", "program": "dft", "energy_above_hull_meV_per_atom": 0}, "notes_on_the_results": {"notes": ["By their coarse meshes of k-points, the list's energies can be several meV off.", "Spins are opposed in all of the Fe1–Fe4 pairs at 3.45 Å and in all of the Fe3–Fe4 pairs at 3.46 Å.", "This is the lowest state found from 81 collinear starts. The list's distances and energies, per Fe, are from rougher runs with fewer k-points, on the structure relaxed from parallel spins. With the two compared states relaxed and with the full k-points, this state lies 160 meV per Fe below parallel spins. The list leaves out further states, from −125 up."]}}